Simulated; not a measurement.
{"subject": "A step of wet etching: the Si–O bond of SiF₃–OSiH₃, attacked in water by NH₃, with 3 further water molecules", "context": "The cluster is a free molecule that stands for one site of SiO₂, with no lattice to hold it. The etchant is met in ammonia and the SC-1 clean. Clusters and etchants are crossed systematically, so this needn't be a workable etch, and one step's rate isn't a film's etch rate.", "cluster_smiles": "F[Si:1](F)(F)[O:2][SiH3]", "etchant_smiles": "[NH3:3]", "numbered_atoms": "1 is the centre, 2 leaves it, and 3 or an atom like it attacks. Protons on N, O, S and halogens are free to move, so the names are of the starting forms.", "total_charge": 0, "method": {"search": "A learned potential (OrbMol-v2), with a correction for the solvent that we fitted to DFT, searched at random for the complexes, intermediates and saddles, with protons passing directly or by way of the other molecules. It kept only paths on which the named etchant breaks the named bond, though a water may bind the centre too, and which leave the cluster's other bonds whole. So an attack by another of the molecules, on another bond or on a capping group may be faster. Most of that search ran on a quicker network that we taught to copy the potential, which then refined the lowest. All structures are closed shells, so no path by way of radicals, or of the solid's own electrons and holes, was searched.", "structures_and_vibrations": "B3LYP-D4 in PySCF, in a C-PCM continuum of water with SMD's radii (but at least 2 Å for metals), then converged the lowest candidates, followed each saddle downhill to both its ends by relaxations in short steps, and gave the vibrations, by differences of its forces. Its basis is def2-SVP on H to F, and def2-TZVP on heavier atoms without the main groups' f functions, with diffuse functions on N, chalcogens and halogens. Every structure, vibration and energy here is from DFT or beyond. ", "energies": "Final energies are single points by PySCF, in the def2-TZVPD basis with density fitting, in SMD's continuum of water at 25 °C, with SMD18's radii for Br and I and at least 2 Å for each metal. Elements past Kr have def2's scalar-relativistic core potentials, and there is no other relativity, no spin–orbit coupling and no counterpoise correction. The second continuum is C-PCM, with 1.2 times the van der Waals radii (1.32 Å for H, and at least 2.4 Å for metals) and no surface tensions. The values in a vacuum are on the same structures. There most ions with two or more negative charges don't bind their last electrons, which only the basis holds in. CCSD(T) is a composite estimate of its basis limit in a vacuum, with ωB97M-V's solvation energy added: Hartree–Fock in quadruple zeta, MP2's correlation extrapolated from triple and quadruple zeta (both by PySCF), and Psi4's DLPNO-CCSD(T) less its local MP2 in triple zeta, with its normal cut-offs, but for a tight one on pairs and looser ones on triples. The bases are jun-cc-pV(n+d)Z for H, B to F and Al to Cl, cc-pwCVnZ for the d block, and aug-cc-pwCVnZ less its highest diffuse shell for the heavier p block, with core potentials from Cu on. The d block's outer cores and the heavier p block's d shells are correlated, and other cores are frozen. On 14 small reactions of ours, the local approximation was 0.014 eV (0.6% of their mean size) from canonical CCSD(T) on average, and at most 0.04 eV (3%), and bound every complex a little too weakly.", "charges_and_bond_orders": "Charges, Wiberg's bond orders (both in intrinsic atomic orbitals) and frontier levels are ωB97M-V's in SMD. Atoms are numbered by their lines in that point's own structure, and angles are in degrees.", "free_energies": "A free energy adds to each method's energy the zero-point and thermal terms of a rigid rotor and harmonic oscillator, with Grimme's free-rotor entropy for soft modes, at 1 mol/L. Each state is the lowest arrangement that was found for it, with no symmetry number or entropy of conformers, so values are for one bond. Changes of conformer and of hydrogen bonds, the moves of protons away from an intermediate's centre or within the reactants' and products' complexes, and a metal's uptake of water are all taken to be fast.", "barriers_and_rates": "The barrier is the largest rise in free energy along the path, from the separate reactants, their complex, or any intermediate that is reached before that rise's top. B3LYP-D4, with estimated thermal terms, judges which minima off the path are so reached. But where such a minimum seemed deep enough to raise the barrier, and its way in lay within about 30 kJ/mol of that top, ωB97M-V at 25 °C settles it for all methods. Every method's barrier is along the path that is lowest by ωB97M-V, which needn't be its own lowest. Rates are Eyring's, with no tunnelling or recrossing. The continuum is that of pure water at 25 °C at every temperature, which is a rough stand-in for a hot or concentrated bath, and its own entropy is counted in the energy. Bringing molecules together costs a gas's entropy here, so a barrier from the separate reactants probably grows too fast with temperature, by roughly 15 kJ/mol in 100 K, and these rates give no reliable activation energy. One sort of minimum off the path doesn't count towards the barrier: one with another of the molecules on its centre, if breaking the named bond from there was found to be clearly easier than returning to the path."}, "known_errors": "These calculations missed their check against measurements, in every method. On 31 measured rates of molecules in water, ωB97M-V's barriers are 13 kJ/mol (17%) off on average, which is over a hundredfold in rate. It orders 49 of 53 clearly different pairs of molecules' rates rightly, but its differences are about as far off as the measured ones are large. Against 19 etch rates of Si, Ge and their compounds, each taken as one site's barrier, it's 27 kJ/mol (30%) off, and orders only 16 of 21 clear pairs rightly, so it doesn't predict selectivities. Its 22 activation energies are 30 kJ/mol (51%) too low on average. No molecule tested an oxidation, fluoride's attack on Si, or any bond of Si or Ge but Si–O, and nothing tested HfO₂, ZrO₂, a low-k film or any III–V compound but AlN. For Si–O bonds, ωB97M-V's barriers are 13 kJ/mol (19%) too high on average for four methylsiloxanes with H₃O⁺ and OH⁻, but 30 (30%) too low against six etch rates of silica. In our own tests, three new searches in place of the one, with an earlier and less thorough way of following them up, moved 102 barriers by 4 kJ/mol (6%) on average, 13 of them by over 10, and by at most 26. Converging and vibrating the structures again in a triple-zeta basis on every atom moved 21 smaller cases' barriers by 1.2 kJ/mol (1.4%) on average, and by at most 4. The forces leave out the grid's response. Adding it, on a finer grid, moved 34 structures' free energies by 0.3 kJ/mol on average (0.4% of a typical barrier), and by at most 3.", "separate_reactants": {"about": "The zero of every level is the cluster alone at 1 mol/L, and the etchant together with its waters at 1 mol/L, each in the continuum.", "cluster": {"centre": "Si2", "centre's_charge": 2.16, "centre's_neighbours": [{"atoms": "Si2–O5", "group": "O(Si), which leaves", "length_ang": 1.569, "bond_order": 0.81, "charge": -1.02, "hydrogen_bonds_accepted": 0}, {"atoms": "Si2–F1", "group": "F", "length_ang": 1.585, "bond_order": 0.66, "charge": -0.57, "hydrogen_bonds_accepted": 0, "angle_from_the_leaving_atom": 112}, {"atoms": "Si2–F3", "group": "F", "length_ang": 1.586, "bond_order": 0.66, "charge": -0.57, "hydrogen_bonds_accepted": 0, "angle_from_the_leaving_atom": 112}, {"atoms": "Si2–F4", "group": "F", "length_ang": 1.586, "bond_order": 0.66, "charge": -0.57, "hydrogen_bonds_accepted": 0, "angle_from_the_leaving_atom": 112}], "highest_filled_eV": -11.712, "lowest_empty_eV": 0.612}, "etchant_with_its_waters": {"molecules": "NH₃ + 3 H₂O", "highest_filled_eV": -10.594, "imaginary_modes_counted_as_real_per_cm": ["14i"]}}, "mechanism": "associative: the centre takes a new group, and the bond breaks afterwards", "lowest_path_found": [{"point": "the reactants' complex", "molecules": "Si₂H₃OF₃ + NH₃ + 3 H₂O", "free_energy_at_25_C_kJ_per_mol": {"ωB97M-V": 29.4, "PBE0-D3(BJ)": 33.9, "r²SCAN-D4": 27.7, "LC-ωPBE-D3(BJ)": 33.7, "CCSD(T)": 35.0, "ωB97M-V in C-PCM": 30.5}, "energy_without_thermal_terms_by_ωB97M-V_kJ_per_mol": -28.6, "centre": "Si2", "centre's_charge": 2.11, "centre's_neighbours": [{"atoms": "Si2–O5", "group": "O(Si), which leaves", "length_ang": 1.58, "bond_order": 0.8, "charge": -1.01, "hydrogen_bonds_accepted": 0}, {"atoms": "Si2–F1", "group": "F", "length_ang": 1.586, "bond_order": 0.66, "charge": -0.57, "hydrogen_bonds_accepted": 0, "angle_from_the_leaving_atom": 115}, {"atoms": "Si2–F3", "group": "F", "length_ang": 1.596, "bond_order": 0.64, "charge": -0.58, "hydrogen_bonds_accepted": 0, "angle_from_the_leaving_atom": 107}, {"atoms": "Si2–F4", "group": "F", "length_ang": 1.584, "bond_order": 0.66, "charge": -0.56, "hydrogen_bonds_accepted": 0, "angle_from_the_leaving_atom": 116}]}, {"point": "held point 1", "what": "No lower saddle was found for this part, in which Si2–O9 forms. In its place this is the structure relaxed with Si2–O9 held apart, from which DFT falls to the bonded side when it's let go.", "force_left_on_that_bond_eV_per_ang": 0.06, "free_energy_at_25_C_kJ_per_mol": {"ωB97M-V": 32.6, "PBE0-D3(BJ)": 36.1, "r²SCAN-D4": 30.5, "LC-ωPBE-D3(BJ)": 35.2, "CCSD(T)": 36.1, "ωB97M-V in C-PCM": 34.0}, "energy_without_thermal_terms_by_ωB97M-V_kJ_per_mol": -23.8, "centre": "Si2", "centre's_charge": 2.12, "centre's_neighbours": [{"atoms": "Si2–O5", "group": "O(Si), which leaves", "length_ang": 1.571, "bond_order": 0.81, "charge": -1.01, "hydrogen_bonds_accepted": 0}, {"atoms": "Si2–F1", "group": "F", "length_ang": 1.589, "bond_order": 0.66, "charge": -0.57, "hydrogen_bonds_accepted": 0, "angle_from_the_leaving_atom": 111}, {"atoms": "Si2–F3", "group": "F", "length_ang": 1.586, "bond_order": 0.66, "charge": -0.56, "hydrogen_bonds_accepted": 0, "angle_from_the_leaving_atom": 114}, {"atoms": "Si2–F4", "group": "F", "length_ang": 1.584, "bond_order": 0.66, "charge": -0.56, "hydrogen_bonds_accepted": 0, "angle_from_the_leaving_atom": 114}, {"atoms": "Si2–O9", "group": "OH₂", "length_ang": 3.368, "bond_order": 0, "charge": -0.83, "hydrogen_bonds_accepted": 0, "angle_from_the_leaving_atom": 73}]}, {"point": "intermediate 1", "what": "an adduct", "molecules": "Si₂H₅O₂F₃ + NH₃ + 2 H₂O", "free_energy_at_25_C_kJ_per_mol": {"ωB97M-V": 10.2, "PBE0-D3(BJ)": 9.5, "r²SCAN-D4": 3.4, "LC-ωPBE-D3(BJ)": 7.7, "CCSD(T)": 20.3, "ωB97M-V in C-PCM": 12.1}, "energy_without_thermal_terms_by_ωB97M-V_kJ_per_mol": -52.3, "centre": "Si2", "centre's_charge": 2.03, "centre's_neighbours": [{"atoms": "Si2–O5", "group": "O(Si), which leaves", "length_ang": 1.639, "bond_order": 0.7, "charge": -1.03, "hydrogen_bonds_accepted": 0}, {"atoms": "Si2–F1", "group": "F", "length_ang": 1.629, "bond_order": 0.6, "charge": -0.6, "hydrogen_bonds_accepted": 0, "angle_from_the_leaving_atom": 119}, {"atoms": "Si2–F3", "group": "F", "length_ang": 1.68, "bond_order": 0.54, "charge": -0.62, "hydrogen_bonds_accepted": 0, "angle_from_the_leaving_atom": 95}, {"atoms": "Si2–F4", "group": "F", "length_ang": 1.628, "bond_order": 0.6, "charge": -0.6, "hydrogen_bonds_accepted": 0, "angle_from_the_leaving_atom": 119}, {"atoms": "Si2–O8", "group": "OH₂", "length_ang": 1.832, "bond_order": 0.45, "charge": -0.73, "hydrogen_bonds_accepted": 0, "angle_from_the_leaving_atom": 91}]}, {"point": "saddle 1", "what": "Between the two ends of its descents, Si2–N7 forms.", "unstable_mode_per_cm": "90i", "that_mode_mostly_changes": ["Si2–N7"], "free_energy_at_25_C_kJ_per_mol": {"ωB97M-V": 33.9, "PBE0-D3(BJ)": 42.6, "r²SCAN-D4": 35.0, "LC-ωPBE-D3(BJ)": 36.6, "CCSD(T)": 43.8, "ωB97M-V in C-PCM": 37.2}, "energy_without_thermal_terms_by_ωB97M-V_kJ_per_mol": -22.3, "centre": "Si2", "centre's_charge": 2.01, "centre's_neighbours": [{"atoms": "Si2–O5", "group": "O(Si), which leaves", "length_ang": 1.649, "bond_order": 0.69, "charge": -1.03, "hydrogen_bonds_accepted": 0}, {"atoms": "Si2–F1", "group": "F", "length_ang": 1.636, "bond_order": 0.59, "charge": -0.6, "hydrogen_bonds_accepted": 0, "angle_from_the_leaving_atom": 142}, {"atoms": "Si2–F3", "group": "F", "length_ang": 1.63, "bond_order": 0.59, "charge": -0.6, "hydrogen_bonds_accepted": 0, "angle_from_the_leaving_atom": 111}, {"atoms": "Si2–F4", "group": "F", "length_ang": 1.676, "bond_order": 0.55, "charge": -0.62, "hydrogen_bonds_accepted": 0, "angle_from_the_leaving_atom": 93}, {"atoms": "Si2–N7", "group": "NH₃", "length_ang": 3.233, "bond_order": 0.05, "charge": -0.87, "hydrogen_bonds_accepted": 0, "angle_from_the_leaving_atom": 69}, {"atoms": "Si2–O8", "group": "OH₂", "length_ang": 1.825, "bond_order": 0.46, "charge": -0.71, "hydrogen_bonds_accepted": 0, "angle_from_the_leaving_atom": 87}]}, {"point": "intermediate 2", "what": "an adduct", "molecules": "Si₂H₈NO₂F₃ + 2 H₂O", "free_energy_at_25_C_kJ_per_mol": {"ωB97M-V": -13.9, "PBE0-D3(BJ)": -7.1, "r²SCAN-D4": -17.1, "LC-ωPBE-D3(BJ)": -15.5, "CCSD(T)": 0.0, "ωB97M-V in C-PCM": -7.5}, "energy_without_thermal_terms_by_ωB97M-V_kJ_per_mol": -98.3, "centre": "Si2", "centre's_charge": 1.94, "centre's_neighbours": [{"atoms": "Si2–O5", "group": "O(Si), which leaves", "length_ang": 1.72, "bond_order": 0.59, "charge": -1.0, "hydrogen_bonds_accepted": 1}, {"atoms": "Si2–F1", "group": "F", "length_ang": 1.677, "bond_order": 0.53, "charge": -0.64, "hydrogen_bonds_accepted": 0, "angle_from_the_leaving_atom": 95}, {"atoms": "Si2–F3", "group": "F", "length_ang": 1.675, "bond_order": 0.52, "charge": -0.64, "hydrogen_bonds_accepted": 0, "angle_from_the_leaving_atom": 92}, {"atoms": "Si2–F4", "group": "F", "length_ang": 1.693, "bond_order": 0.5, "charge": -0.63, "hydrogen_bonds_accepted": 0, "angle_from_the_leaving_atom": 93}, {"atoms": "Si2–N7", "group": "NH₃", "length_ang": 1.946, "bond_order": 0.45, "charge": -0.76, "hydrogen_bonds_accepted": 0, "angle_from_the_leaving_atom": 177}, {"atoms": "Si2–O10", "group": "OH₂", "length_ang": 1.911, "bond_order": 0.38, "charge": -0.7, "hydrogen_bonds_accepted": 0, "angle_from_the_leaving_atom": 91}]}, {"point": "saddle 2", "what": "Between the two ends of its descents, H20 moves from O9 to O5 and H21 moves from O10 to O9.", "unstable_mode_per_cm": "540i", "that_mode_mostly_changes": ["O9–H20", "O5–H20"], "free_energy_at_25_C_kJ_per_mol": {"ωB97M-V": 16.4, "PBE0-D3(BJ)": 19.1, "r²SCAN-D4": 9.6, "LC-ωPBE-D3(BJ)": 10.2, "CCSD(T)": 33.4, "ωB97M-V in C-PCM": 21.4}, "energy_without_thermal_terms_by_ωB97M-V_kJ_per_mol": -52.5, "centre": "Si2", "centre's_charge": 1.93, "centre's_neighbours": [{"atoms": "Si2–O5", "group": "OH(Si), which leaves", "length_ang": 1.841, "bond_order": 0.44, "charge": -0.91, "hydrogen_bonds_accepted": 0}, {"atoms": "Si2–F1", "group": "F", "length_ang": 1.688, "bond_order": 0.53, "charge": -0.64, "hydrogen_bonds_accepted": 0, "angle_from_the_leaving_atom": 91}, {"atoms": "Si2–F3", "group": "F", "length_ang": 1.692, "bond_order": 0.52, "charge": -0.64, "hydrogen_bonds_accepted": 0, "angle_from_the_leaving_atom": 175}, {"atoms": "Si2–F4", "group": "F", "length_ang": 1.708, "bond_order": 0.49, "charge": -0.63, "hydrogen_bonds_accepted": 0, "angle_from_the_leaving_atom": 87}, {"atoms": "Si2–N7", "group": "NH₃", "length_ang": 1.958, "bond_order": 0.43, "charge": -0.77, "hydrogen_bonds_accepted": 0, "angle_from_the_leaving_atom": 87}, {"atoms": "Si2–O10", "group": "OH", "length_ang": 1.739, "bond_order": 0.58, "charge": -0.92, "hydrogen_bonds_accepted": 1, "angle_from_the_leaving_atom": 89}], "other_changing_bonds": [{"atoms": "O5–H20", "length_ang": 1.19, "bond_order": 0.43}, {"atoms": "O9–H20", "length_ang": 1.225, "bond_order": 0.4}]}, {"point": "intermediate 3", "what": "an adduct", "molecules": "Si₂H₈NO₂F₃ + 2 H₂O", "free_energy_at_25_C_kJ_per_mol": {"ωB97M-V": 6.5, "PBE0-D3(BJ)": 12.0, "r²SCAN-D4": 3.2, "LC-ωPBE-D3(BJ)": 3.4, "CCSD(T)": 22.2, "ωB97M-V in C-PCM": 11.3}, "energy_without_thermal_terms_by_ωB97M-V_kJ_per_mol": -76.1, "centre": "Si2", "centre's_charge": 1.94, "centre's_neighbours": [{"atoms": "Si2–O5", "group": "OH(Si), which leaves", "length_ang": 1.925, "bond_order": 0.37, "charge": -0.85, "hydrogen_bonds_accepted": 0}, {"atoms": "Si2–F1", "group": "F", "length_ang": 1.68, "bond_order": 0.53, "charge": -0.64, "hydrogen_bonds_accepted": 0, "angle_from_the_leaving_atom": 172}, {"atoms": "Si2–F3", "group": "F", "length_ang": 1.673, "bond_order": 0.52, "charge": -0.64, "hydrogen_bonds_accepted": 0, "angle_from_the_leaving_atom": 87}, {"atoms": "Si2–F4", "group": "F", "length_ang": 1.697, "bond_order": 0.5, "charge": -0.63, "hydrogen_bonds_accepted": 0, "angle_from_the_leaving_atom": 85}, {"atoms": "Si2–N7", "group": "NH₃", "length_ang": 1.949, "bond_order": 0.45, "charge": -0.76, "hydrogen_bonds_accepted": 0, "angle_from_the_leaving_atom": 85}, {"atoms": "Si2–O8", "group": "OH", "length_ang": 1.718, "bond_order": 0.62, "charge": -0.89, "hydrogen_bonds_accepted": 1, "angle_from_the_leaving_atom": 91}]}, {"point": "saddle 3", "what": "Between the two ends of its descents, Si2–O5 breaks.", "unstable_mode_per_cm": "60i", "that_mode_mostly_changes": ["Si2–O5"], "free_energy_at_25_C_kJ_per_mol": {"ωB97M-V": 21.3, "PBE0-D3(BJ)": 26.0, "r²SCAN-D4": 19.4, "LC-ωPBE-D3(BJ)": 21.5, "CCSD(T)": 32.4, "ωB97M-V in C-PCM": 29.1}, "energy_without_thermal_terms_by_ωB97M-V_kJ_per_mol": -57.7, "centre": "Si2", "centre's_charge": 2.0, "centre's_neighbours": [{"atoms": "Si2–O5", "group": "OH(Si), which leaves", "length_ang": 2.827, "bond_order": 0.07, "charge": -0.91, "hydrogen_bonds_accepted": 0}, {"atoms": "Si2–F1", "group": "F", "length_ang": 1.646, "bond_order": 0.57, "charge": -0.6, "hydrogen_bonds_accepted": 0, "angle_from_the_leaving_atom": 71}, {"atoms": "Si2–F3", "group": "F", "length_ang": 1.63, "bond_order": 0.59, "charge": -0.61, "hydrogen_bonds_accepted": 0, "angle_from_the_leaving_atom": 173}, {"atoms": "Si2–F4", "group": "F", "length_ang": 1.667, "bond_order": 0.56, "charge": -0.62, "hydrogen_bonds_accepted": 0, "angle_from_the_leaving_atom": 88}, {"atoms": "Si2–N7", "group": "NH₃", "length_ang": 1.922, "bond_order": 0.46, "charge": -0.77, "hydrogen_bonds_accepted": 0, "angle_from_the_leaving_atom": 82}, {"atoms": "Si2–O10", "group": "OH", "length_ang": 1.673, "bond_order": 0.69, "charge": -0.88, "hydrogen_bonds_accepted": 1, "angle_from_the_leaving_atom": 76}]}, {"point": "the products' complex", "molecules": "SiH₆NO₂F₃ + SiH₄O + H₂O", "free_energy_at_25_C_kJ_per_mol": {"ωB97M-V": 0.5, "PBE0-D3(BJ)": 4.6, "r²SCAN-D4": -4.1, "LC-ωPBE-D3(BJ)": -1.6, "CCSD(T)": 14.1, "ωB97M-V in C-PCM": 5.0}, "energy_without_thermal_terms_by_ωB97M-V_kJ_per_mol": -79.1, "centre": "Si2", "centre's_charge": 1.95, "centre's_neighbours": [{"atoms": "Si2–O5", "group": "OH(Si), which leaves", "length_ang": 3.818, "bond_order": 0, "charge": -0.91, "hydrogen_bonds_accepted": 1}, {"atoms": "Si2–F1", "group": "F", "length_ang": 1.68, "bond_order": 0.53, "charge": -0.64, "hydrogen_bonds_accepted": 0}, {"atoms": "Si2–F3", "group": "F", "length_ang": 1.688, "bond_order": 0.51, "charge": -0.65, "hydrogen_bonds_accepted": 0}, {"atoms": "Si2–F4", "group": "F", "length_ang": 1.674, "bond_order": 0.52, "charge": -0.64, "hydrogen_bonds_accepted": 0}, {"atoms": "Si2–N7", "group": "NH₃", "length_ang": 1.945, "bond_order": 0.45, "charge": -0.76, "hydrogen_bonds_accepted": 0}, {"atoms": "Si2–O8", "group": "OH", "length_ang": 1.724, "bond_order": 0.61, "charge": -0.87, "hydrogen_bonds_accepted": 1}, {"atoms": "Si2–O9", "group": "OH₂", "length_ang": 1.926, "bond_order": 0.37, "charge": -0.71, "hydrogen_bonds_accepted": 0}]}], "barrier": {"at_25_C_kJ_per_mol": {"ωB97M-V": 35.2, "PBE0-D3(BJ)": 42.6, "r²SCAN-D4": 36.5, "LC-ωPBE-D3(BJ)": 37.0, "CCSD(T)": 43.8, "ωB97M-V in C-PCM": 37.2}, "range_over_the_methods_kJ_per_mol": 8.6, "that_range_as_percent_of_ωB97M-V's_barrier": 24, "by_ωB97M-V_it_runs": "from intermediate 2 to saddle 3", "its_parts_by_ωB97M-V_kJ_per_mol": {"energy_in_a_vacuum": 45.8, "the_continuum": -5.2, "zero_point_energy": -3.4, "thermal_enthalpy": 0.4, "minus_T_times_entropy": -2.5}, "the_same_rise_by_the_structures'_B3LYP-D4_kJ_per_mol": 35.7}, "rates": [{"celsius": 25, "barrier_by_ωB97M-V_kJ_per_mol": 35.2, "log10_of_the_rate_per_second_with_1_mol_per_L_of_etchant": {"ωB97M-V": 6.6, "PBE0-D3(BJ)": 5.3, "r²SCAN-D4": 6.4, "LC-ωPBE-D3(BJ)": 6.3, "CCSD(T)": 5.1, "ωB97M-V in C-PCM": 6.3}}, {"celsius": 80, "barrier_by_ωB97M-V_kJ_per_mol": 43.5, "log10_of_the_rate_per_second_with_1_mol_per_L_of_etchant": {"ωB97M-V": 6.4, "PBE0-D3(BJ)": 5.1, "r²SCAN-D4": 6.3, "LC-ωPBE-D3(BJ)": 6.0, "CCSD(T)": 5.0, "ωB97M-V in C-PCM": 5.9}}], "another_path": {"mechanism": "associative: the centre takes a new group, and the bond breaks afterwards", "points": ["the reactants' complex", "held point 1", "intermediate 1", {"point": "saddle 4", "what": "Between the two ends of its descents, Si2–N7 forms and Si2–O9 breaks.", "unstable_mode_per_cm": "122i", "that_mode_mostly_changes": ["Si2–N7"], "free_energy_at_25_C_kJ_per_mol": {"ωB97M-V": 37.3, "PBE0-D3(BJ)": 45.4, "r²SCAN-D4": 39.8, "LC-ωPBE-D3(BJ)": 42.1, "CCSD(T)": 43.0, "ωB97M-V in C-PCM": 45.2}, "energy_without_thermal_terms_by_ωB97M-V_kJ_per_mol": -19.3, "centre": "Si2", "centre's_charge": 2.1, "centre's_neighbours": [{"atoms": "Si2–O5", "group": "O(Si), which leaves", "length_ang": 1.584, "bond_order": 0.79, "charge": -1.01, "hydrogen_bonds_accepted": 0}, {"atoms": "Si2–F1", "group": "F", "length_ang": 1.587, "bond_order": 0.65, "charge": -0.56, "hydrogen_bonds_accepted": 0, "angle_from_the_leaving_atom": 118}, {"atoms": "Si2–F3", "group": "F", "length_ang": 1.6, "bond_order": 0.64, "charge": -0.58, "hydrogen_bonds_accepted": 0, "angle_from_the_leaving_atom": 106}, {"atoms": "Si2–F4", "group": "F", "length_ang": 1.588, "bond_order": 0.66, "charge": -0.56, "hydrogen_bonds_accepted": 0, "angle_from_the_leaving_atom": 116}, {"atoms": "Si2–N7", "group": "NH₃", "length_ang": 2.837, "bond_order": 0.1, "charge": -0.85, "hydrogen_bonds_accepted": 0, "angle_from_the_leaving_atom": 81}]}, {"point": "intermediate 4", "what": "an adduct", "molecules": "Si₂H₆NOF₃ + 3 H₂O", "free_energy_at_25_C_kJ_per_mol": {"ωB97M-V": -5.4, "PBE0-D3(BJ)": -2.1, "r²SCAN-D4": -5.9, "LC-ωPBE-D3(BJ)": -6.9, "CCSD(T)": 2.4, "ωB97M-V in C-PCM": -0.8}, "energy_without_thermal_terms_by_ωB97M-V_kJ_per_mol": -76.0, "centre": "Si2", "centre's_charge": 2.01, "centre's_neighbours": [{"atoms": "Si2–O5", "group": "O(Si), which leaves", "length_ang": 1.635, "bond_order": 0.71, "charge": -1.03, "hydrogen_bonds_accepted": 0}, {"atoms": "Si2–F1", "group": "F", "length_ang": 1.696, "bond_order": 0.53, "charge": -0.6, "hydrogen_bonds_accepted": 1, "angle_from_the_leaving_atom": 94}, {"atoms": "Si2–F3", "group": "F", "length_ang": 1.631, "bond_order": 0.6, "charge": -0.6, "hydrogen_bonds_accepted": 0, "angle_from_the_leaving_atom": 123}, {"atoms": "Si2–F4", "group": "F", "length_ang": 1.627, "bond_order": 0.6, "charge": -0.59, "hydrogen_bonds_accepted": 0, "angle_from_the_leaving_atom": 120}, {"atoms": "Si2–N7", "group": "NH₃", "length_ang": 1.912, "bond_order": 0.47, "charge": -0.78, "hydrogen_bonds_accepted": 0, "angle_from_the_leaving_atom": 89}]}, {"point": "saddle 5", "what": "Between the two ends of its descents, Si2–O8 forms.", "unstable_mode_per_cm": "82i", "that_mode_mostly_changes": ["Si2–O8"], "free_energy_at_25_C_kJ_per_mol": {"ωB97M-V": 11.5, "PBE0-D3(BJ)": 18.5, "r²SCAN-D4": 12.1, "LC-ωPBE-D3(BJ)": 13.1, "CCSD(T)": 21.1, "ωB97M-V in C-PCM": 15.8}, "energy_without_thermal_terms_by_ωB97M-V_kJ_per_mol": -61.5, "centre": "Si2", "centre's_charge": 2.0, "centre's_neighbours": [{"atoms": "Si2–O5", "group": "O(Si), which leaves", "length_ang": 1.651, "bond_order": 0.69, "charge": -1.03, "hydrogen_bonds_accepted": 0}, {"atoms": "Si2–F1", "group": "F", "length_ang": 1.628, "bond_order": 0.59, "charge": -0.6, "hydrogen_bonds_accepted": 0, "angle_from_the_leaving_atom": 109}, {"atoms": "Si2–F3", "group": "F", "length_ang": 1.642, "bond_order": 0.58, "charge": -0.6, "hydrogen_bonds_accepted": 0, "angle_from_the_leaving_atom": 145}, {"atoms": "Si2–F4", "group": "F", "length_ang": 1.695, "bond_order": 0.53, "charge": -0.59, "hydrogen_bonds_accepted": 1, "angle_from_the_leaving_atom": 92}, {"atoms": "Si2–N7", "group": "NH₃", "length_ang": 1.911, "bond_order": 0.47, "charge": -0.77, "hydrogen_bonds_accepted": 0, "angle_from_the_leaving_atom": 88}, {"atoms": "Si2–O8", "group": "OH₂", "length_ang": 2.867, "bond_order": 0.07, "charge": -0.8, "hydrogen_bonds_accepted": 0, "angle_from_the_leaving_atom": 75}]}, "intermediate 2", "saddle 2", "intermediate 3", "saddle 3", "the products' complex"], "barrier_at_25_C_kJ_per_mol": {"ωB97M-V": 37.3, "PBE0-D3(BJ)": 45.4, "r²SCAN-D4": 39.8, "LC-ωPBE-D3(BJ)": 42.1, "CCSD(T)": 43.0, "ωB97M-V in C-PCM": 45.2}}, "other_minima": [{"point": "intermediate 5", "what": "an adduct", "molecules": "Si₂H₄O₂F₃⁻ + NH₄⁺ + 2 H₂O", "free_energy_at_25_C_kJ_per_mol": {"ωB97M-V": -41.4, "PBE0-D3(BJ)": -38.9, "r²SCAN-D4": -44.9, "LC-ωPBE-D3(BJ)": -43.4, "CCSD(T)": -30.9, "ωB97M-V in C-PCM": -40.2}, "energy_without_thermal_terms_by_ωB97M-V_kJ_per_mol": -115.1, "centre": "Si2", "centre's_charge": 2.0, "centre's_neighbours": [{"atoms": "Si2–O5", "group": "O(Si), which leaves", "length_ang": 1.673, "bond_order": 0.65, "charge": -1.01, "hydrogen_bonds_accepted": 1}, {"atoms": "Si2–F1", "group": "F", "length_ang": 1.718, "bond_order": 0.49, "charge": -0.64, "hydrogen_bonds_accepted": 0, "angle_from_the_leaving_atom": 91}, {"atoms": "Si2–F3", "group": "F", "length_ang": 1.641, "bond_order": 0.59, "charge": -0.6, "hydrogen_bonds_accepted": 0, "angle_from_the_leaving_atom": 118}, {"atoms": "Si2–F4", "group": "F", "length_ang": 1.69, "bond_order": 0.51, "charge": -0.65, "hydrogen_bonds_accepted": 0, "angle_from_the_leaving_atom": 90}, {"atoms": "Si2–O10", "group": "OH", "length_ang": 1.673, "bond_order": 0.69, "charge": -0.88, "hydrogen_bonds_accepted": 1, "angle_from_the_leaving_atom": 122}], "imaginary_modes_counted_as_real_per_cm": ["14i"]}], "ways_into_side_wells": [{"from": "intermediate 1", "to": "intermediate 5", "point": "saddle 6", "what": "Between the two ends of its descents, Si2–O10 forms, Si2–O8 breaks and H20 moves from O10 to N7.", "unstable_mode_per_cm": "18i", "that_mode_mostly_changes": ["Si2–O8", "Si2–O10"], "free_energy_at_25_C_kJ_per_mol": {"ωB97M-V": 35.9, "PBE0-D3(BJ)": 40.4, "r²SCAN-D4": 34.3, "LC-ωPBE-D3(BJ)": 39.7, "CCSD(T)": 39.9, "ωB97M-V in C-PCM": 35.8}, "energy_without_thermal_terms_by_ωB97M-V_kJ_per_mol": -22.7, "centre": "Si2", "centre's_charge": 2.12, "centre's_neighbours": [{"atoms": "Si2–O5", "group": "O(Si), which leaves", "length_ang": 1.574, "bond_order": 0.8, "charge": -1.01, "hydrogen_bonds_accepted": 0}, {"atoms": "Si2–F1", "group": "F", "length_ang": 1.589, "bond_order": 0.65, "charge": -0.57, "hydrogen_bonds_accepted": 0, "angle_from_the_leaving_atom": 110}, {"atoms": "Si2–F3", "group": "F", "length_ang": 1.582, "bond_order": 0.66, "charge": -0.56, "hydrogen_bonds_accepted": 0, "angle_from_the_leaving_atom": 117}, {"atoms": "Si2–F4", "group": "F", "length_ang": 1.589, "bond_order": 0.65, "charge": -0.57, "hydrogen_bonds_accepted": 0, "angle_from_the_leaving_atom": 112}, {"atoms": "Si2–O8", "group": "OH₂", "length_ang": 3.234, "bond_order": 0, "charge": -0.82, "hydrogen_bonds_accepted": 0, "angle_from_the_leaving_atom": 70}, {"atoms": "Si2–O10", "group": "OH₂", "length_ang": 3.37, "bond_order": 0, "charge": -0.8, "hydrogen_bonds_accepted": 1, "angle_from_the_leaving_atom": 67}]}, {"from": "the reactants' complex", "to": "intermediate 5", "point": "held point 2", "what": "No lower saddle was found for this part, in which Si2–O9 forms and H19 moves from O9 to N7. In its place this is the structure relaxed with Si2–O9 held apart, from which DFT falls to the bonded side when it's let go.", "force_left_on_that_bond_eV_per_ang": 0.07, "free_energy_at_25_C_kJ_per_mol": {"ωB97M-V": 32.4, "PBE0-D3(BJ)": 36.4, "r²SCAN-D4": 32.6, "LC-ωPBE-D3(BJ)": 36.8, "CCSD(T)": 34.6, "ωB97M-V in C-PCM": 37.1}, "energy_without_thermal_terms_by_ωB97M-V_kJ_per_mol": -19.3, "centre": "Si2", "centre's_charge": 2.13, "centre's_neighbours": [{"atoms": "Si2–O5", "group": "O(Si), which leaves", "length_ang": 1.573, "bond_order": 0.81, "charge": -1.01, "hydrogen_bonds_accepted": 0}, {"atoms": "Si2–F1", "group": "F", "length_ang": 1.587, "bond_order": 0.66, "charge": -0.57, "hydrogen_bonds_accepted": 0, "angle_from_the_leaving_atom": 110}, {"atoms": "Si2–F3", "group": "F", "length_ang": 1.584, "bond_order": 0.66, "charge": -0.56, "hydrogen_bonds_accepted": 0, "angle_from_the_leaving_atom": 114}, {"atoms": "Si2–F4", "group": "F", "length_ang": 1.589, "bond_order": 0.65, "charge": -0.56, "hydrogen_bonds_accepted": 1, "angle_from_the_leaving_atom": 113}, {"atoms": "Si2–O9", "group": "OH₂", "length_ang": 3.368, "bond_order": 0, "charge": -0.86, "hydrogen_bonds_accepted": 0, "angle_from_the_leaving_atom": 71}], "other_imaginary_modes_counted_as_real_per_cm": ["12i"]}], "net_reaction": {"about": "That bond's reaction with the neutral reagent, between separate molecules in the continuum with no explicit water, each at 1 mol/L but for water, which is pure. Against eight measured equilibria, ωB97M-V's net reactions are 28 kJ/mol (109%) too favourable for the four in which HF replaces a borate's OH, and 6 (47%) off on average for the rest.", "smiles": "F[Si](F)(F)O[SiH3] + N >> N[Si](F)(F)F + O[SiH3]", "free_energy_at_25_C_kJ_per_mol": {"ωB97M-V": 32.6, "PBE0-D3(BJ)": 31.0, "r²SCAN-D4": 34.7, "LC-ωPBE-D3(BJ)": 30.8, "CCSD(T)": 37.2, "ωB97M-V in C-PCM": 39.7}, "energy_without_thermal_terms_by_ωB97M-V_kJ_per_mol": 39.7}, "other_saddles_or_held_points": {"about": "These are the structures' own B3LYP-D4 energies, with no thermal terms, above the reactants' complex. None is on the paths above.", "list": [{"between": ["intermediate 5", "intermediate 2"], "is_a_saddle": true, "energy_kJ_per_mol": 12.2, "changing_bonds_ang": ["Si–N 2.86", "N–H 2.16"]}, {"between": ["the reactants' complex", "intermediate 4"], "is_a_saddle": false, "energy_kJ_per_mol": 30.2, "changing_bonds_ang": ["Si–N 3.82"]}]}, "starts_in_the_search": 8568, "doubts": ["Some of these results are doubtful; see the notes after them."], "series": ["Si–OSiH₃, with OH or F on the centre, in which what changes is the number of F groups on the centre", "Si–OSiH₃, with F or OSiH₃ on the centre, in which what changes is the number of OSiH₃ groups on the centre", "SiF₃ bound to another Si through O, in which what changes is the group that leaves", "Si–OSiH₃, with F or CH₃ on the centre, in which what changes is the number of CH₃ groups on the centre", "SiF₃ bound to SiH₃ through a bridge, in which what changes is the bridge", "SiF₃–OSiH₃ with each etchant"], "structures_ang": {"the separate cluster": ["F -0.840 -1.371 2.127", "Si -1.008 -0.107 1.184", "F -0.867 1.173 2.108", "F -2.503 -0.129 0.655", "O 0.038 -0.112 0.014", "Si 1.081 0.096 -1.262", "H 1.416 1.532 -1.351", "H 0.395 -0.367 -2.486", "H 2.287 -0.714 -0.989"], "the reactants' complex": ["F -2.405 2.113 1.023", "Si -1.724 1.075 0.035", "F -2.665 1.099 -1.254", "F -1.903 -0.393 0.603", "O -0.266 1.459 -0.437", "Si 1.270 1.997 -0.087", "N -0.879 -1.498 -2.416", "O -0.279 0.859 2.450", "O 0.764 -1.638 2.073", "O 1.139 -1.909 -0.606", "H 2.081 0.886 0.446", "H 1.191 3.113 0.879", "H 1.831 2.469 -1.371", "H -0.741 -2.166 -3.178", "H -1.819 -1.669 -2.050", "H -0.895 -0.570 -2.846", "H 0.174 -0.019 2.391", "H 0.328 1.431 2.941", "H 1.625 -1.832 2.472", "H 0.906 -1.728 1.094", "H 0.389 -1.719 -1.254", "H 1.880 -1.362 -0.907"], "held point 1": ["F 0.588 2.719 1.242", "Si -0.545 1.666 0.880", "F -1.919 2.400 1.178", "F -0.404 0.497 1.940", "O -0.399 1.190 -0.610", "Si -0.752 0.649 -2.140", "N 2.825 0.503 0.512", "O 1.303 -1.551 -0.494", "O -3.084 -0.456 0.250", "O -1.089 -2.349 0.516", "H 0.490 0.759 -2.933", "H -1.224 -0.746 -2.087", "H -1.801 1.531 -2.697", "H -2.375 -1.134 0.367", "H 3.796 0.189 0.442", "H 2.678 0.759 1.492", "H 1.832 -0.788 -0.102", "H 1.918 -2.299 -0.507", "H -3.441 -0.322 1.139", "H -0.952 -2.552 1.453", "H -0.205 -2.033 0.191", "H 2.763 1.368 -0.031"], "intermediate 1": ["F -2.305 -1.998 -0.012", "Si -0.879 -1.385 -0.505", "F -0.253 -2.933 -0.685", "F -0.582 -1.064 -2.074", "O 0.211 -0.923 0.628", "Si 1.509 -1.589 1.406", "N 2.259 1.315 -1.204", "O -1.697 0.253 -0.453", "O -2.720 0.902 1.877", "O -0.275 2.216 -1.224", "H 2.033 -0.555 2.326", "H 1.098 -2.784 2.180", "H 2.561 -1.964 0.431", "H 2.316 0.345 -1.524", "H 2.904 1.855 -1.787", "H 2.639 1.335 -0.254", "H -1.132 1.056 -0.780", "H -2.099 0.503 0.435", "H -3.606 0.524 2.003", "H -2.188 0.525 2.597", "H 0.695 1.893 -1.247", "H -0.489 2.473 -2.135"], "saddle 1": ["F -1.550 1.585 -0.542", "Si -1.091 0.016 -0.495", "F -2.312 -0.803 0.209", "F -1.655 -0.192 -2.059", "O 0.208 -0.971 -0.738", "Si 0.729 -1.988 -1.925", "N 1.374 1.662 -1.785", "O -0.325 0.449 1.104", "O -1.623 1.949 2.800", "O 0.911 -1.390 2.484", "H -0.298 -3.013 -2.234", "H 1.067 -1.243 -3.161", "H 1.948 -2.657 -1.412", "H 1.692 2.619 -1.952", "H 1.656 1.118 -2.603", "H 1.921 1.306 -0.999", "H 0.155 -0.277 1.617", "H -0.832 1.041 1.746", "H -1.583 2.891 2.569", "H -2.571 1.736 2.802", "H 0.413 -2.223 2.490", "H 1.766 -1.617 2.084"], "intermediate 2": ["F 1.112 -0.924 -2.199", "Si 0.859 -0.062 -0.782", "F 1.055 -1.396 0.212", "F 0.801 1.432 -1.576", "O -0.853 -0.240 -0.797", "Si -2.027 0.635 -1.539", "N 2.787 0.184 -0.687", "O -1.812 -1.843 1.225", "O -0.501 -0.081 2.811", "O 0.786 0.956 0.834", "H -2.113 2.016 -0.998", "H -1.821 0.709 -3.007", "H -3.314 -0.054 -1.272", "H 3.079 0.725 0.132", "H 3.277 -0.714 -0.639", "H 3.145 0.676 -1.511", "H -1.490 -1.342 0.436", "H -2.776 -1.752 1.209", "H 0.085 -0.545 3.428", "H -1.034 -0.789 2.362", "H 0.294 0.545 1.632", "H 0.461 1.865 0.725"], "saddle 2": ["F 0.332 2.078 -0.129", "Si 1.293 0.697 -0.266", "F 2.526 1.538 -1.062", "F 2.011 1.020 1.250", "O 0.056 -0.305 0.659", "Si -0.044 -0.504 2.317", "N 2.412 -0.907 -0.337", "O -3.716 0.740 -0.546", "O -1.665 -0.921 -0.900", "O 0.548 0.173 -1.747", "H 1.151 -1.210 2.828", "H -1.246 -1.348 2.526", "H -0.227 0.788 3.013", "H 3.017 -0.892 -1.163", "H 1.856 -1.765 -0.396", "H 3.024 -1.002 0.479", "H -4.243 0.897 -1.346", "H -3.397 1.619 -0.286", "H -2.442 -0.297 -0.806", "H -0.861 -0.656 -0.014", "H -1.074 -0.537 -1.600", "H 0.688 0.795 -2.474"], "intermediate 3": ["F -1.717 -2.373 -0.570", "Si -0.885 -0.965 -0.189", "F 0.507 -1.759 0.294", "F -2.238 0.019 -0.470", "O -0.074 0.655 0.464", "Si -0.771 2.196 0.429", "N -1.524 -1.188 1.639", "O -0.235 -0.709 -1.759", "O 2.456 0.689 0.464", "O 2.378 -0.153 -2.079", "H -1.955 2.204 1.310", "H 0.277 3.095 0.961", "H -1.117 2.585 -0.953", "H -1.496 -2.174 1.916", "H -0.966 -0.674 2.326", "H -2.494 -0.879 1.752", "H 1.414 -0.394 -2.015", "H -0.809 -0.196 -2.344", "H 2.857 0.032 1.054", "H 0.965 0.628 0.525", "H 2.835 -0.981 -2.293", "H 2.594 0.344 -0.462"], "saddle 3": ["F 0.516 -1.167 -2.061", "Si 0.945 0.356 -1.609", "F 0.989 1.174 -3.019", "F 2.547 -0.104 -1.583", "O 0.570 -1.215 0.711", "Si 0.445 -2.847 0.488", "N -0.938 0.671 -1.395", "O -0.544 2.558 1.482", "O -1.361 0.028 2.083", "O 1.162 1.444 -0.357", "H 1.657 -3.287 -0.239", "H -0.770 -3.219 -0.281", "H 0.384 -3.545 1.801", "H -1.307 0.202 -0.560", "H -1.163 1.666 -1.292", "H -1.479 0.320 -2.192", "H -1.331 -0.110 3.042", "H 0.076 2.243 0.783", "H -0.130 -0.768 1.265", "H -1.196 3.104 1.016", "H -1.145 0.986 1.946", "H 2.072 1.510 -0.031"], "the products' complex": ["F -1.038 -2.831 0.330", "Si -0.292 -1.416 0.843", "F -1.281 -1.251 2.200", "F 0.890 -1.453 -0.344", "O -0.254 1.285 -1.856", "Si -1.207 2.273 -2.775", "N 0.867 -2.538 1.930", "O -1.260 -0.360 -0.116", "O 0.707 0.055 1.583", "O 1.730 1.754 -0.078", "H -2.116 3.088 -1.927", "H -0.296 3.166 -3.527", "H -2.032 1.487 -3.728", "H 1.374 -3.218 1.355", "H -0.684 0.640 -1.206", "H 1.571 -2.005 2.449", "H 2.588 1.464 -0.425", "H 1.137 0.713 0.932", "H 0.221 0.575 2.244", "H 0.331 -3.074 2.620", "H 1.097 1.676 -0.835", "H -2.053 -0.031 0.329"], "saddle 4": ["F 0.743 0.162 1.903", "Si 1.491 -0.606 0.733", "F 1.646 -2.080 1.337", "F 2.995 -0.106 0.627", "O 0.722 -0.784 -0.640", "Si 0.250 -0.160 -2.110", "N 1.410 2.107 -0.091", "O -1.482 -3.089 -0.273", "O -2.232 -1.102 1.492", "O -1.681 1.548 0.871", "H 1.388 0.551 -2.730", "H -0.146 -1.320 -2.935", "H -0.897 0.749 -1.913", "H 2.248 2.110 -0.678", "H 1.674 2.586 0.774", "H 0.742 2.724 -0.561", "H -1.706 -2.351 0.342", "H -0.561 -2.922 -0.524", "H -1.814 -1.248 2.354", "H -2.022 -0.164 1.266", "H -2.048 1.762 -0.001", "H -0.720 1.631 0.755"], "intermediate 4": ["F -0.454 1.349 1.895", "Si 0.007 1.602 0.282", "F 1.532 1.159 0.658", "F -0.358 3.183 0.396", "O -1.094 0.552 -0.315", "Si -2.393 -0.358 0.147", "N 0.641 1.905 -1.496", "O 1.572 -0.749 -2.150", "O 0.674 -1.143 2.634", "O 0.902 -2.230 0.078", "H -2.033 -1.288 1.240", "H -3.492 0.531 0.595", "H -2.827 -1.127 -1.041", "H 1.406 2.586 -1.547", "H -0.099 2.239 -2.122", "H 0.996 1.007 -1.883", "H 1.078 -1.165 -2.873", "H 1.335 -1.275 -1.347", "H 0.039 -1.673 3.139", "H 0.251 -0.267 2.547", "H 0.834 -1.838 0.982", "H 1.483 -2.998 0.181"], "saddle 5": ["F -2.575 -0.418 -1.489", "Si -1.073 -0.154 -0.918", "F -0.388 -1.640 -0.783", "F -1.504 -0.251 0.718", "O -0.806 1.472 -0.813", "Si -0.870 2.618 0.373", "N -0.318 -0.104 -2.673", "O 1.753 0.096 -0.507", "O -0.237 -1.748 2.671", "O 2.235 -1.767 1.468", "H -2.236 2.723 0.940", "H 0.093 2.309 1.457", "H -0.502 3.907 -0.258", "H -0.483 -0.961 -3.211", "H -0.666 0.682 -3.230", "H 0.699 0.010 -2.591", "H 2.023 0.960 -0.165", "H 1.974 -0.542 0.214", "H -0.638 -2.629 2.717", "H -0.755 -1.270 1.993", "H 1.378 -1.796 1.961", "H 2.896 -1.499 2.124"], "intermediate 5": ["F -1.799 0.111 -2.578", "Si -0.250 -0.013 -1.845", "F 0.422 0.508 -3.248", "F 1.292 -0.146 -1.166", "O -0.666 1.142 -0.709", "Si -2.055 2.015 -0.461", "N 1.309 1.348 1.336", "O 1.512 -1.225 2.385", "O 0.560 -3.007 0.553", "O -0.486 -1.646 -1.570", "H -1.789 2.859 0.728", "H -2.357 2.885 -1.621", "H -3.207 1.126 -0.179", "H 1.007 2.023 2.046", "H 0.620 1.318 0.556", "H 2.222 1.636 0.968", "H 1.387 0.389 1.761", "H 0.992 -1.364 3.191", "H 1.271 -3.568 0.210", "H 1.159 -1.883 1.731", "H 0.207 -2.527 -0.236", "H -1.351 -1.980 -1.853"], "saddle 6": ["F 0.004 1.033 2.861", "Si 0.333 -0.309 2.075", "F 1.866 -0.210 1.696", "F 0.215 -1.482 3.141", "O -0.678 -0.486 0.881", "Si -1.657 -1.337 -0.158", "N -1.681 2.351 -0.766", "O 1.299 -2.729 0.160", "O 1.867 -0.608 -1.531", "O 0.981 1.769 -0.498", "H -2.925 -0.583 -0.256", "H -1.903 -2.684 0.398", "H -1.000 -1.412 -1.477", "H 1.541 0.255 -1.164", "H -1.816 3.343 -0.976", "H -2.152 1.832 -1.511", "H 2.092 -2.920 0.682", "H 1.566 -1.987 -0.433", "H 2.816 -0.474 -1.676", "H -0.002 1.970 -0.611", "H 1.436 2.507 -0.930", "H -2.201 2.162 0.095"], "held point 2": ["F -1.301 -2.916 -1.808", "Si -0.456 -1.787 -1.079", "F 0.318 -1.020 -2.228", "F -1.525 -0.779 -0.474", "O 0.476 -2.430 0.012", "Si 1.688 -2.478 1.155", "N -0.728 0.972 2.025", "O 0.766 2.326 -1.857", "O 1.445 0.617 0.317", "O -1.959 2.034 -1.436", "H 1.761 -3.889 1.595", "H 2.963 -2.071 0.532", "H 1.325 -1.609 2.290", "H -0.562 1.475 2.900", "H -1.470 1.476 1.534", "H -1.115 0.061 2.279", "H -0.213 2.252 -1.763", "H 0.964 1.924 -2.716", "H 0.679 0.764 0.939", "H 1.254 1.197 -0.450", "H -2.025 1.187 -0.965", "H -2.287 2.692 -0.803"]}, "notes_on_the_results": {"doubts": ["For saddle 6: the surface is so flat that the vibrations don't confirm it as a saddle.", "A side branch leads to intermediate 5, with another of the molecules bound to the centre. By our calculation of a like case, in which that molecule is the etchant, breaking the named bond from there, or one like it, is easier than returning to the path. That rival reaction may well be the main one, and the barrier leaves its branch out."]}, "run_times": ["search by a learned potential (OrbMol-v2) plus a model of solvation, 3 runs (13 to 22 atoms): 112 to 2,128 s each on 16 vCPUs (AMD EPYC, Intel Xeon).", "convergence of saddles, with the descents to their ends, by B3LYP-D4 in C-PCM water, in PySCF, 9 runs (22 atoms): 331 to 764 s each on 8 vCPUs (AMD EPYC, Intel Xeon).", "relaxation of the lowest candidates by B3LYP-D4 in C-PCM water, in PySCF, 7 runs (22 atoms): 236 to 642 s each on 8 vCPUs (AMD EPYC, Intel Xeon).", "vibrations by B3LYP-D4 in C-PCM water, in PySCF, 15 runs (22 atoms): 363 to 564 s each on 16 vCPUs (AMD EPYC, Intel Xeon).", "def2-TZVPD single points in PySCF, in four functionals in SMD water, and in ωB97M-V also in C-PCM and a vacuum, 22 runs (4 to 22 atoms): 14 to 764 s each on 4 vCPUs (AMD EPYC, Intel Xeon).", "search by a learned potential (OrbMol-v2) plus a model of solvation, 4 runs (4 to 9 atoms): 14 to 175 s each on 4 vCPUs (AMD EPYC).", "relaxation of the lowest candidates by B3LYP-D4 in C-PCM water, in PySCF, 5 runs (4 to 13 atoms): 17 to 142 s each on 4 vCPUs (AMD EPYC, Intel Xeon).", "vibrations by B3LYP-D4 in C-PCM water, in PySCF, 5 runs (4 to 13 atoms): 12 to 175 s each on 4 vCPUs (AMD EPYC)."]}